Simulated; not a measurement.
{"formula": "MgCo2Ga2", "space_group": "P4/mbm", "property": "optical response and colour of a metal", "method": {"name": "r²SCAN", "program": "dft", "known_error": "In our tests on 21 metals, its reflectance near 633 nm missed the measured one by 4 percentage points in the median, but by 19 to 28 in copper, TiN and AuAl₂, and in an earlier test by 38 in VN."}, "notes": ["The spectrum is that of independent particles, without local fields or spin–orbit coupling. The free electrons' damping isn't calculated, but taken as 0.1 eV. The transitions between bands are smeared by 0.1 eV, and their lifetimes, which would smooth peaks and dips, are left out.", "A reflectance is a flat surface's at normal incidence, and the colour is that of its mirror reflection in daylight. They and ε are means over polarisations. The film is free-standing and has that mean ε, and the sunlight is AM1.5G. The sphere is far smaller than the wavelength, and a value for a range is a mean over photon energy.", "These are the figures of the magnetic order that is given, and can change much with that order. The plasma energy and colour can be far off if the moments are false.", "The lowest plasmon is taken as the first energy at which ε₁ rises through zero with an ε₂ under 2, or under 5 if that zero is sharp. The strongest peak of energy loss can lie far higher. Over 8 eV ε₁ often grazes zero, so the plasmon can be many eV wide, and another zero could have counted. Its energy hasn't been tested against measurement.", "The remaining notes are on the crystal's structure and ground state.", "r²SCAN puts the magnetic metals Cr, Fe and Co too low in energy beside many of their compounds, so one that has been made can seem unstable, most of all where that element is among its competing phases.", "r²SCAN can give a metal moments that are too large, or that the real one lacks, and can choose the wrong order."], "caution": "The crystal's structure or ground state is in some doubt; see the notes after the results.", "values": {"unscreened_plasma_energy_of_free_electrons_eV": 2.12, "least_unscreened_plasma_energy_over_polarisations_eV": 2.03, "polarisation_of_plasmon_and_onset": "along c", "lowest_plasmon_eV": 14.59, "interband_onset_eV": null, "reflectance_percent": {"450 nm": 48, "550 nm": 53, "633 nm": 56, "650 nm": 56}, "permittivity_at_633_nm": {"ε1": 0.12, "ε2": 23}, "interband_ε2": {"0.5 eV": 29, "0.75 eV": 26, "1 eV": 28, "1.25 eV": 34, "1.5 eV": 30, "2 eV": 22, "3 eV": 15, "5 eV": 14}, "colour_CIELAB": {"L*": 78, "a*": 1, "b*": 5, "C*": 5}, "sunlight_absorbed_by_an_opaque_piece_percent": 46, "daylight_through_a_10_nm_film_percent": 24, "width_of_hyperbolic_range_eV": 0.0, "absorption_of_a_small_sphere_in_water_um2_per_um3": {"400 to 700 nm": 13, "700 to 1350 nm": 3.5}, "mean_interband_ε2_from_800_to_2500_nm": 29}, "structure": {"cell": {"a": 6.974, "c": 2.787}, "sites": [["Mg", "2a", 0, 0, 0], ["Co", "4g", 0.1443, 0.6443, 0], ["Ga", "4h", 0.3478, 0.8478, 0.5]], "relaxed_in": "r²SCAN", "starting_structure": "a calculated one from the Alexandria database"}, "ground_state": {"method": "r²SCAN", "program": "dft", "energy_above_hull_meV_per_atom": 97, "magnetic_order": "antiferromagnetic"}, "notes_on_the_results": {"notes": ["The free electrons' plasma energy is 2.12 eV (2.0 across c and 2.3 along c). The plasmon is given for light polarised along c, where the crystal conducts best. That polarisation's ε₁ first rises through zero at 0.52 eV, but with an ε₂ of 22 that is too damped to count as a plasmon. The lowest zero that is sharp, or has little loss, is the plasmon at 14.59 eV.", "Up to 8 eV, the mean ε₂ of the transitions between bands has a local peak of 34 at 1.3 eV. For light polarised along c, the ε₂ of the transitions between bands is already over 1 at 0.3 eV, the lowest energy that is looked at, so no onset is given. A clear window, in which it stays under 1 just above the plasmon, is looked for only where the plasmon lies under 5 eV.", "At 633 nm, by axis, ε is −5.5 + 28i across c and 11 + 13i along c. Depending on the polarisation, it reflects 63% across c and 42% along c, a contrast of 21 points.", "The absorption of a small sphere of it in water has no strong, clear peak between 0.5 and 5 eV, but rises to 39 μm² per μm³ by 5 eV. The sphere's plasmon needs ε₁ near −3.5 and a small ε₂.", "From 1.82 eV to 2.76 eV, ε₁ is negative for one polarisation and positive for another, and that is the widest of several such stretches. But to count as hyperbolic it has to be larger in size than ε₂ in both, and no such range is 0.05 eV wide. Within that stretch it comes nearest at 2.12 eV, where ε is −5.5 + 22i across c and 14 + 15i along c.", "The remaining notes are on the crystal's structure and ground state.", "Another structure of this formula, one from Alexandria in space group P4/mbm too but with its atoms arranged differently, lies 16 meV per atom below the crystal."]}, "run_times": {"this_property": ["r²SCAN single point with independent-particle optics (10 atoms, 600 k-points, 300-point k-mesh for the optics, 134 bands, k·p interpolation between the k-points, spin-polarised): 66 s on 16 vCPUs (AMD EPYC)."]}}